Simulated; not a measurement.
{"formula": "K2EuGeSe5", "space_group": "P2_1/c", "property": "relaxed structure and ground state", "method": {"name": "HSEsol", "program": "our DFT code", "in_general": "The crystal is relaxed with density functional theory in our DFT code, a plane-wave PAW code, using HSEsol, a hybrid of PBEsol with a quarter of exact exchange at short range, with spin. DFT starts from a learned potential's guess (PET-MAD or PET-OMat) where that lies near the starting structure, and from the starting structure too where the guess goes far. A few collinear magnetic orders are tried wherever a moment survives, and the relaxation keeps the starting symmetry unless such an order lowers it. All this is at 0 K, for perfectly ordered crystals, without zero-point energy, spin–orbit coupling, a Hubbard U or long-range dispersion forces. Here r²SCAN relaxes each crystal first and searches its magnetic orders. HSEsol then relaxes it again on a coarser k-mesh, and its energy is corrected to the usual mesh by the change that r²SCAN shows between the two. In HSE06, where we tested it, that leaves an error of about 2 meV per atom in an insulator, and up to 20 in a metal. Where both functionals give a crystal no moments and a gap of over 0.15 eV, and r²SCAN shows that the coarser mesh displaces its structure, that is corrected in the same way.", "caveats": ["With divalent europium a hybrid's gap can depend on the code. In HSE06, on the same structures of 18 such crystals, VASP's gap was 6 to about 75% narrower than that of our DFT code, with a median of 13%. The difference was mostly about 0.2 eV, so it matters most in narrow gaps. Our DFT code is probably nearer to HSE06's own result, since its all-electron and PAW gaps agreed within 3% in three such crystals, though no independent code has confirmed that.", "HSEsol keeps HSE06's screening length, which HSE06's authors chose partly by its agreement with 13 solids' measured band gaps, and this crystal may have been among them."]}, "notes": ["Eu's 4f electrons are in the valence. Functionals often place such levels poorly, and we haven't tested HSEsol on them."], "structure": {"cell": {"a": 11.679, "b": 9.95, "c": 8.815, "beta": 90.96}, "sites": [["K", "4e", 0.0398, 0.2056, 0.0236], ["K", "4e", 0.2009, 0.5476, 0.8724], ["Eu", "4e", 0.4829, 0.227, 0.1057], ["Ge", "4e", 0.2545, 0.0181, 0.7967], ["Se", "4e", 0.0709, 0.5153, 0.1948], ["Se", "4e", 0.2569, 0.6404, 0.5002], ["Se", "4e", 0.2867, 0.2392, 0.8687], ["Se", "4e", 0.4073, 0.5333, 0.1363], ["Se", "4e", 0.4164, 0.5659, 0.6664]], "relaxed_in": "HSEsol", "starting_structure": "a measured one from the Crystallography Open Database", "before_relaxation": {"space_group": "P2_1/c", "cell": {"a": 11.806, "b": 9.963, "c": 8.946, "beta": 91.19}, "sites": [["K", "4e", 0.0559, 0.1995, 0.0395], ["K", "4e", 0.1978, 0.5559, 0.8743], ["Eu", "4e", 0.4837, 0.2306, 0.1053], ["Ge", "4e", 0.253, 0.0207, 0.7908], ["Se", "4e", 0.0697, 0.5143, 0.1945], ["Se", "4e", 0.2468, 0.6306, 0.5004], ["Se", "4e", 0.2878, 0.2446, 0.8572], ["Se", "4e", 0.4037, 0.5381, 0.1352], ["Se", "4e", 0.4079, 0.566, 0.6589]]}}, "values": {"volume_Å3_per_atom": 28.45, "density_g_per_cm3": 4.52, "formation_energy_eV_per_atom": -1.161, "band_gap_eV": 1.74, "least_direct_gap_eV": 1.75, "magnetic_order": "ferromagnetic", "net_spin_moment_μB_per_formula_unit": 7.0, "largest_atomic_spin_moment_μB": 6.91}, "measured": ["Measured at 167 K: a = 11.806 Å, b = 9.963 Å, c = 8.946 Å and β = 91.19° (Evenson and Dorhout, Inorganic Chemistry, 2001; COD 4319633). The relaxed volume is 2.6% smaller. In the measured cell, the relaxed fractional coordinates put every atom within 0.25 Å of its measured place."], "notes_on_the_results": {"notes": ["Relaxed K₂EuGeSe₅: space group P2_1/c, 36 atoms in the primitive cell, 28.45 Å³ per atom, 4.52 g/cm³", "Neighbours: K1 has 6 Se at 3.23 to 3.66 Å [2 more Se at 4.19 to 4.28 Å]. K2 has 7 Se at 3.13 to 3.48 Å. Eu has 9 Se at 3.07 to 3.46 Å. Ge has 4 Se at 2.32 to 2.39 Å [GeSe₄ tetrahedron, angles 101 to 116°]. Se1 has 1 Ge at 2.34 Å and 6 K at 3.26 to 3.66 Å. Se2 has 1 Ge at 2.39 Å, 1 Se at 2.47 Å (Ge–Se–Se 104°), 1 Eu at 3.31 Å and 3 K (1 at 3.36, 1 at 3.48 and 1 at 3.53 Å). Se3 has 1 Ge at 2.32 Å, 2 Eu at 3.08 and 3.30 Å and 2 K at 3.23 Å. Se4 has 1 Ge at 2.35 Å, 1 Se at 2.85 Å, 3 Eu (1 at 3.19, 1 at 3.23 and 1 at 3.46 Å) and 1 K at 3.32 Å. Se5 has 2 Se at 2.47 and 2.85 Å, 3 Eu (1 at 3.07, 1 at 3.10 and 1 at 3.13 Å) and 1 K at 3.13 Å. The shortest K–Ge distance is 3.73 Å, K–K 3.86 Å and Eu–Ge 4.00 Å.", "DFT ends in this structure both from the starting structure and from a learned potential's guess. Those two relaxations were in r²SCAN, from whose result HSEsol went on.", "Formation energy: −1.161 eV per atom, from bcc K (space group Im-3m), distorted bcc Eu (space group Cmme, antiferromagnetic in the lowest state that our search found in HSEsol), Ge (space group Fd-3m) and trigonal Se (space group P3_121).", "Magnetism: ferromagnetic, with a net moment of 7.00 μB per formula unit (μ₀M = 0.319 T). The moments within atomic spheres, whose radii are about 0.4 of each atom's shortest bond and so grow with it, are Eu 6.91 μB. This order is the lowest that a search in r²SCAN found from 13 collinear starts. HSEsol didn't give both parallel and opposed spins in states that can be compared, so no energy between orders is given. In r²SCAN itself, the best order with opposed spins lies within 0.1 meV per Eu of parallel spins.", "r²SCAN had relaxed the crystal to 29.21 Å³ per atom.", "Band gap (HSEsol): 1.74 eV, indirect, from the zone-boundary point k = (0.5, 0.5, 0) to a point near k = (0.16, 0, 0.31). Both edges belong to the majority spin. The least direct gap within one spin is 1.75 eV, at a point near k = (0.16, 0, 0.31). On this structure r²SCAN's gap is 0.35 eV, and direct. Here k is in the reciprocal axes of the conventional cell."]}, "run_times": {"this_calculation": ["The learned potential PET-OMat, first guess at the structure, which DFT may not use (36 atoms): 11 s on 4 vCPUs (Intel Xeon).", "Our DFT code, r²SCAN single point, 25 runs (spin-polarised): from 14 s (36 atoms, 12 k-points, light settings) to 3.8 min (72 atoms, 24 k-points) on 16 vCPUs, summing to 28 min.", "Our DFT code, r²SCAN single point (36 atoms, 2 k-points, spin-polarised): 50 s on 4 vCPUs (Intel Xeon).", "Our DFT code, r²SCAN relaxation, 2 runs (36 atoms, spin-polarised): 83 s (12 k-points, 9 steps) and 3.1 min (24 k-points, 10 steps) on 16 vCPUs.", "Our DFT code, HSEsol single point, 2 runs (36 atoms, 2 k-points, spin-polarised): 9.0 to 17 min each on 16 vCPUs.", "Our DFT code, PBEsol+U single point (36 atoms, 4 k-points, spin-polarised): 95 s on 4 vCPUs (Intel Xeon).", "Our DFT code, HSEsol relaxation (36 atoms, 2 k-points, spin-polarised, 7 steps): 58 min on 16 vCPUs (AMD EPYC).", "Our DFT code, r²SCAN single point with band energies, 2 runs (36 atoms, 54 k-points, spin-polarised): 75 s (bands at 21 k-points) and 2.1 min (bands at 71 k-points) on 16 vCPUs (AMD EPYC).", "Our DFT code, HSEsol single point with band energies (36 atoms, 4 k-points, bands at 2 k-points, spin-polarised): 10 min on 32 vCPUs (Intel Xeon).", "Together these used 38 vCPU-hours."]}}